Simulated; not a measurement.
{"formula": "TiNiAs", "space_group": "P-62m", "property": "magnetic ordering temperature, exchange couplings and magnons", "method": {"name": "r²SCAN linear response, with a classical Monte Carlo", "program": "The DFT code and UppASD 6.0.2"}, "notes": ["The spins are turned slightly, with all the electrons free to relax, and the energy is mapped on E = −Σ J e·e over pairs of unit vectors, so a positive J favours parallel spins.", "The Curie–Weiss temperature is much rougher than an ordering temperature, and can have the wrong sign where couplings compete.", "A coupling's neighbours are the number of such pairs that an atom of its first site has, on average.", "The remaining notes are on the crystal's structure and ground state.", "r²SCAN can give a metal moments that are too large, or that the real one lacks, and can choose the wrong order."], "caution": "Some of these results are doubtful; see the notes after them.", "values": {"neel_temperature_K": 325, "mean_field_temperature_K": 400, "curie_weiss_temperature_K": 98, "model_keeps_the_order": true, "magnon_bandwidth_meV": 321, "fastest_magnon_speed_km_per_s": 83, "slowest_magnon_speed_km_per_s": 67, "mean_spins_with_what_they_induce_μB": {"Ti": 0.73}, "chief_couplings": [{"pair": "Ti–Ti", "distance_Å": 3.21, "neighbours": 4, "spins": "parallel", "J_meV": 6.1}, {"pair": "Ti–Ti", "distance_Å": 3.74, "neighbours": 2, "spins": "opposed", "J_meV": -21.2}, {"pair": "Ti–Ti", "distance_Å": 4.46, "neighbours": 2, "spins": "parallel", "J_meV": 5.8}, {"pair": "Ti–Ti", "distance_Å": 4.93, "neighbours": 8, "spins": "opposed", "J_meV": -0.31}, {"pair": "Ti–Ti", "distance_Å": 6.17, "neighbours": 2, "spins": "parallel", "J_meV": 4.1}, {"pair": "Ti–Ti", "distance_Å": 6.17, "neighbours": 4, "spins": "parallel", "J_meV": 1.3}, {"pair": "Ti–Ti", "distance_Å": 6.23, "neighbours": 2, "spins": "parallel", "J_meV": 1.6}]}, "structure": {"cell": {"a": 6.173, "c": 3.737}, "sites": [["Ti", "3f", 0.417, 0, 0], ["Ni", "3g", 0.7494, 0, 0.5], ["As", "1a", 0, 0, 0], ["As", "2d", "1/3", "2/3", 0.5]], "relaxed_in": "r²SCAN", "starting_structure": "a calculated one from the Open Quantum Materials Database"}, "ground_state": {"method": "r²SCAN", "program": "dft", "energy_above_hull_meV_per_atom": 22, "magnetic_order": "antiferromagnetic"}, "notes_on_the_results": {"notes": ["In this calculation it is a metal.", "All of one atom's couplings add up to: Ti +103 meV. In such a sum each counts as positive where it favours this order. The model fades them out between 12 and 24 Å, and each sum is of the faded ones, though the chief couplings are given whole. In the model, parallel spins lie 39 meV per spin above this order, with the structure held.", "In the model this order is stable against every small turn, so no spiral, canting or other order lies lower.", "Moments this small change their size as they turn, which the model leaves out, so the temperatures may be wrong by a factor of two or more.", "The magnons are from linear spin-wave theory without anisotropy. The higher magnons would be broadened by the electrons' spin flips. The model holds these small moments at a fixed size, so its magnons may be far off.", "The response is on a k-mesh of 448 points, with a smearing of 0.1 eV.", "A metal's distant couplings converge slowly. In our test on 142 metals of up to 16 atoms, by the force theorem, a k-mesh 1.5 times as fine, with the couplings faded out by 36 Å, changed the mean-field temperature by a median 1%. It changed those stiffnesses and magnon speeds that we would give as values by a median 3%, and one in ten by over 14%, and it reversed the order's stability against small turns in 9 of the metals.", "The remaining notes are on the crystal's structure and ground state.", "The crystal lies 22 meV per atom above another structure of this formula, one from the Materials Project in space group Pnma.", "The ground state's bands, in r²SCAN, touch or overlap only slightly, and that functional can close a real gap."]}, "run_times": {"this_property": ["r²SCAN single point (18 atoms, 100 k-points, spin-polarised, light settings): 40 s on 4 vCPUs (Intel Xeon).", "r²SCAN single point with exchange couplings (18 atoms, 448 k-points, spin-polarised): 17 min on 16 vCPUs (Intel Xeon).", "UppASD, classical Heisenberg Monte Carlo temperature scan with the model's ground state and spin waves (6 spins and 4,194 couplings per cell, supercells of some thousands of spins): 3.2 min on 4 vCPUs (AMD EPYC).", "Together these used 4.9 vCPU-hours."]}}